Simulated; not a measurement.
{"formula": "Y3NiAl3Ge2", "space_group": "P-62m", "property": "plasma frequency and Fermi velocity", "method": {"name": "r²SCAN", "program": "The DFT code and BoltzTraP2 26.3.1", "known_error": "In our tests on 28 metals, its plasma frequencies missed the measured ones by 13% in the median and were mostly too high, most of all in the magnets Fe and FeSn, at 1.7 and 2.6 times the measured."}, "notes": ["BoltzTraP2 interpolated the bands from 126 irreducible k-points. The sums over the Fermi surface are at 300 K, without spin–orbit coupling. The plasma frequency is Drude's, unscreened. All electrons are taken to have one mean free path λ, which isn't calculated. Correlations that make electrons heavier are left out."], "values": {"plasma_frequency_eV": 3.11, "rms_fermi_velocity_1e5_m_per_s": 3.98, "resistivity_times_mean_free_path_1e-16_ohm_m2": 22.8, "lowest_plasma_frequency_eV": 2.77, "highest_plasma_frequency_eV": 3.27, "resistivity_times_mean_free_path_along_best_axis_1e-16_ohm_m2": 20.3, "resistivity_times_mean_free_path_along_worst_axis_1e-16_ohm_m2": 30.2}, "structure": {"cell": {"a": 6.933, "c": 4.165}, "sites": [["Y", "3f", 0.4034, 0, 0], ["Ni", "1a", 0, 0, 0], ["Al", "3g", 0.7736, 0, 0.5], ["Ge", "2d", "1/3", "2/3", 0.5]], "relaxed_in": "r²SCAN", "starting_structure": "a measured one from the Crystallography Open Database"}, "ground_state": {"method": "r²SCAN", "program": "dft", "energy_above_hull_meV_per_atom": 0, "magnetic_order": "none"}, "notes_on_the_results": {"notes": ["The plasma frequency is 3.27 eV in the ab plane and 2.77 along c, with a root mean square of 3.11.", "The resistivity times λ is 20.3 × 10⁻¹⁶ Ω m² in the ab plane and 30.2 along c, with a harmonic mean of 22.8."]}, "run_times": {"this_property": ["r²SCAN single point with band energies (9 atoms, 360 k-points, bands at 48 k-points): 12 s on 4 vCPUs (AMD EPYC).", "r²SCAN single point with band energies, 2 runs (9 atoms, 360 k-points): 17 s (bands at 126 k-points) and 23 s (bands at 320 k-points) on 16 vCPUs (AMD EPYC).", "BoltzTraP2, band interpolation and Boltzmann transport, 2 runs (9 atoms, 5 bands): 4 s (126 irreducible k-points) and 5 s (48 irreducible k-points) on 4 vCPUs (Intel Xeon).", "Together these used 12 vCPU-minutes."]}}